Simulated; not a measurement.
{"formula": "BaIn5", "space_group": "Cmmm", "property": "electric field gradients and quadrupole couplings", "method": {"name": "r²SCAN", "program": "dft", "known_error": "In our tests on 74 crystals, 83 quadrupole couplings of various elements lay typically 10% from the measured ones, and within 25% four times in five, though small ones can be far off."}, "notes": ["The gradients are for atoms at rest. Vzz is the tensor's principal value of largest size. A coupling is the size of eQVzz/h, for the isotope's tabulated quadrupole moment Q (Stone, IAEA, INDC(NDS)-0833, 2021). A site's number counts its element's sites in the structure's order.", "Spin–orbit coupling is left out, which can move the gradients at and beside In. In our tests it moved some heavy elements' by next to nothing, and Bi's in Bi₂Se₃ by over half."], "caution": "Some of these results are doubtful; see the notes after them.", "structure": {"cell": {"a": 4.91, "b": 13.974, "c": 5.148}, "sites": [["Ba", "2a", 0, 0, 0], ["In", "2c", 0.5, 0, 0.5], ["In", "4i", 0, 0.3154, 0], ["In", "4j", 0, 0.1755, 0.5]], "relaxed_in": "r²SCAN", "starting_structure": "a guess, made by putting other elements into a known structure and scaling its cell"}, "values": {"sites": {"Ba": {"Vzz_1e21_V_per_m2": -2.12, "asymmetry": 0.7, "isotope": "137Ba", "quadrupole_coupling_size_MHz": 12.1, "highest_NQR_line_MHz": 6.53}, "In1": {"Vzz_1e21_V_per_m2": 6.9, "asymmetry": 0.49, "Vzz_axis": "along b", "isotope": "115In", "quadrupole_coupling_size_MHz": 129, "highest_NQR_line_MHz": 21.0}, "In2": {"Vzz_1e21_V_per_m2": 6.26, "asymmetry": 0.57, "Vzz_axis": "along c", "isotope": "115In", "quadrupole_coupling_size_MHz": 117, "highest_NQR_line_MHz": 19.0}, "In3": {"Vzz_1e21_V_per_m2": -5.48, "asymmetry": 0.21, "Vzz_axis": "along b", "isotope": "115In", "quadrupole_coupling_size_MHz": 102, "highest_NQR_line_MHz": 17.0}}}, "ground_state": {"method": "r²SCAN", "program": "dft", "energy_above_hull_meV_per_atom": 149, "magnetic_order": "none"}, "notes_on_the_results": {"notes": ["By Löwdin's projections, In1's p orbital along the axis of Vzz holds 0.47 electrons, and the two across it 0.58 each on average; In2's p orbital along the axis of Vzz holds 0.55 electrons, and the two across it 0.64 each on average; In3's p orbital along the axis of Vzz holds 0.62 electrons, and the two across it 0.55 each on average. These counts move charge from anions to cations, so they compare only between sites with like neighbours, and to about 0.03 electron. In our tests an imbalance of under 0.2 electron followed the gradient poorly.", "At Ba, a coarser mesh of k-points may change the gradient by up to a quarter, or by 0.04 × 10²¹ V/m² where it is small.", "The remaining notes are on the crystal's structure and ground state.", "Another structure of this formula, one from Alexandria in space group P6/mmm, lies 69 meV per atom below the crystal."]}, "run_times": {"this_property": ["r²SCAN single point with electric field gradients (6 atoms, 2,304 k-points): 11 s on 16 vCPUs (AMD EPYC).", "r²SCAN single point with electric field gradients (6 atoms, 1,050 k-points): 50 s on 4 vCPUs (Intel Xeon).", "r²SCAN single point (6 atoms, 480 k-points): 19 s on 4 vCPUs (AMD EPYC).", "Together these used 7.5 vCPU-minutes."]}}